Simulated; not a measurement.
{"formula": "Cs2SeI", "space_group": "I4/mmm", "property": "relaxed structure and formation energy", "method": {"name": "r²SCAN+rVV10", "program": "dft"}, "notes": ["A learned potential took the relaxation's first steps, and DFT finished it. No distortion of lower symmetry was looked for, except any that an order of spins or orbitals brings, so the crystal may be unstable against one.", "The values with spin–orbit coupling rest on a further run, with no atom moved. All the others leave it out.", "The hull is built from a list of measured and predicted phases of these elements, in the same method. Most of those were relaxed by a learned potential and then loosely by DFT, which in a few left the potential's cell as it was.", "The formation energy is relative to bcc Cs, trigonal Se and solid I₂.", "Our list of phases has no other structure of this formula, so none was compared.", "The gap in r²SCAN+rVV10 is typically 20 to 30% too narrow, by our tests.", "With spin–orbit coupling a gap in r²SCAN+rVV10 is usually too narrow, so it needn't be nearer the real one than the gap without."], "structure": {"cell": {"a": 9.14, "c": 8.308}, "sites": [["Cs", "8h", 0.2607, 0.2607, 0], ["Se", "4e", 0, 0, 0.1458], ["I", "4d", 0, 0.5, 0.25]], "relaxed_in": "r²SCAN+rVV10", "before_relaxation": {"source": "a calculated one from the Alexandria database", "space_group": "I4/mmm", "cell": {"a": 9.448, "c": 8.813}, "sites": [["Cs", "8h", 0.2502, 0.2502, 0], ["Se", "4e", 0, 0, 0.1385], ["I", "4d", 0, 0.5, 0.25]]}}, "values": {"formation_energy_eV_per_atom": -1.437, "energy_above_hull_meV_per_atom": 54, "cohesive_energy_eV_per_atom": 2.86, "band_gap_eV": 1.55, "gap_is_direct": false, "least_direct_gap_eV": 1.69, "density_g_per_cm3": 4.51, "volume_Å3_per_atom": 43.38, "magnetic_order": "none", "formation_energy_with_spin_orbit_eV_per_atom": -1.43, "band_gap_with_spin_orbit_eV": 1.44, "least_direct_gap_with_spin_orbit_eV": 1.58, "dimensions_of_bonding": 3, "is_polar": false, "nearest_neighbours_Å": {"Se–Se": 2.42, "Cs–Se": 3.58, "Cs–I": 3.84}, "neighbours": {"Cs": "4 Se (2 at 3.58 and 2 at 4.27 Å), 4 I at 3.84 Å and 2 Cs at 4.16 Å [distorted CsSe₄I₄ cube]", "Se": "1 Se at 2.42 Å and 8 Cs (4 at 3.58 and 4 at 4.27 Å)", "I": "8 Cs at 3.84 Å"}, "lowest_mixture_of_other_formulas": [{"formula": "CsI", "space_group": "Pm-3m", "share_of_atoms": 0.5, "formation_energy_eV_per_atom": -1.802, "structure_is_from": "the Materials Project"}, {"formula": "Cs2Se2", "space_group": "Pbam", "share_of_atoms": 0.5, "formation_energy_eV_per_atom": -1.179, "structure_is_by_analogy": true}], "energy_above_that_mixture_meV_per_atom": 54}, "notes_on_the_results": {"notes": ["No moments survive from a start with parallel spins.", "The band gap is indirect, from Γ to a point near k = (0.04, 0.04, 0.49). The least direct gap lies at a point near k = (0, 0, 0.44). Here k is in the reciprocal axes of the conventional cell."], "on_the_method": {"known_error": "On compounds with a large volume per atom in our tests, it missed measured formation enthalpies by 0.06 eV per atom and volumes by 1.7% on average. Its competing phases and elements may have used any of our builds. Put on one zero, their energies agreed within 0.13 meV per atom in nine of ten, but about one magnetic run in fifty ended in another state."}}, "run_times": {"relaxation_and_ground_state": ["The learned potential PET-MAD, first guess at the structure, which DFT may not use (8 atoms): 11 s on 4 vCPUs (AMD EPYC).", "r²SCAN+rVV10 single point, 2 runs (8 atoms, 3×3×3 k-mesh): 4 s and 6 s (spin-polarised) on 4 vCPUs (AMD EPYC).", "r²SCAN+rVV10 relaxation (8 atoms, 3×3×3 k-mesh, 6 steps): 12 s on 4 vCPUs (AMD EPYC).", "r²SCAN+rVV10 relaxation (8 atoms, 5×5×5 k-mesh, 3 steps): 6 s on 16 vCPUs (AMD EPYC).", "r²SCAN+rVV10 single point with band energies, 3 runs (8 atoms, 3×3×3 k-mesh): from 6 s (bands at 17 k-points) to 10 s (bands at 35 k-points) on 4 vCPUs (AMD EPYC), summing to 25 s.", "r²SCAN+rVV10+SOC single point with band energies, 2 runs (8 atoms, 3×3×3 k-mesh): 4 s (with a search for the band edges over many further k-points) and 6 s (bands at 10 k-points) on 16 vCPUs (AMD EPYC).", "Together these used 8.1 vCPU-minutes."]}}